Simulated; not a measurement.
{"material": "amorphous In₆₇Al₃₃ oxide", "family": "amorphous oxide semiconductors", "design": {"base": "In", "second": "Al", "second_percent": 33, "third": null, "third_percent": 0, "fourth": null, "fourth_percent": 0}, "nominal_atomic_percent": {"Al": 13.2, "In": 26.8, "O": 60.0}, "method": "One cell of this glass, which learned potentials quenched from the melt and DFT then relaxed. One cell's values scatter about the glass's. Springs kept the hot anions from pairing. So fast a quench leaves more disorder than a real glass has, and the composition may really crystallise or unmix. VASP then calculated the cells in r²SCAN+rVV10 at one k-point, without spin. A cell counts as relaxed if no force is over 0.15 eV/Å. A learned potential proposes how the ions follow a strain or a field, and directions in which it slides are pinned. That can leave one cell's modulus a fifth too high. The moduli are Voigt's averages, an upper bound. Neighbours are counted within 1.32 times the cation's usual distance to its three nearest anions, and their means are over the cations. The mean bond length averages each kind of bond's median. The formation energy is from the elements' crystals and molecules, whose runs had their own cutoff and k-meshes, with no correction. The electrons' responses are plain r²SCAN's. The spectrum is of independent electrons on a finer mesh, with the empty bands raised by HSE06's shift. Tauc's line is fitted where α is 30,000 to 200,000 per cm, and no gap is given where it ends well below the cells' lowest transitions. The index is at 633 nm, from ε∞ in a finite field, with that spectrum's dispersion.", "check_against_measurements": {"summary": "Against measurements on dense films and bulk glasses of oxides and oxynitrides, this method's mean error, and its root-mean-square error in a change, were: density 1% low and 5% (45 cases); Young's modulus 18% low and 21% (29 cases); index 1% high and 3% (34 cases); dielectric constant κ 3% low and 37% (76 cases); Tauc gap 13% low and 23% (31 cases, and 1 with no value). Over amorphous materials of all sorts, they were 1% high and 2% for 50 bond lengths, and 1% high and 13% for 53 coordination numbers. No formation energy or thermal conductivity was compared.", "properties": {"density": {"bar": "met", "least_change_taken_as_resolved": "12%"}, "Young's modulus": {"bar": "missed, with an error in a change of 21% (23% among films), against a bar of 11% and 64% for predicting no change", "least_change_taken_as_resolved": "26%"}, "refractive index": {"bar": "missed, with an error in a change of 4.1% among films, against a bar of 3.5% and 19% for predicting no change", "least_change_taken_as_resolved": "7%"}, "dielectric constant κ": {"bar": "missed, with an error in a change of 37% (45% among films), against a bar of 15% and 90% for predicting no change", "least_change_taken_as_resolved": "57%"}, "mean bond length": {"bar": "missed, with an error in a change of 2.7% among films, against a bar of 2% and 22% for predicting no change", "least_change_taken_as_resolved": "4%"}, "mean coordination number": {"bar": "missed, with an error in a change of 13% (15% among films), against a bar of 10% and 69% for predicting no change", "least_change_taken_as_resolved": "17%"}}}, "atoms_in_the_cell": {"Al": 13, "In": 27, "O": 60}, "density_g_per_cm3": 5.808, "youngs_modulus_gpa": 108.989, "mean_coordination": 5.175, "mean_bond_length_angstrom": 2.055, "formation_energy_ev_per_atom": -2.237, "bulk_modulus_gpa": 107.338, "shear_modulus_gpa": 40.949, "failures": [], "structure_from_the_learned_potential": {"cubic_cell_side_angstrom": 10.826, "positions_angstrom": {"Al": [[6.132, 3.9, 1.307], [4.264, 7.326, 6.323], [3.806, 1.445, 3.475], [9.706, 9.589, 6.594], [6.907, 1.345, 3.072], [9.913, 3.18, 0.345], [7.421, 9.981, 0.68], [1.426, 2.449, 1.977], [10.316, 5.335, 5.954], [4.288, 4.945, 8.194], [4.134, 8.542, 10.271], [10.53, 0.112, 1.161], [7.284, 1.972, 9.992]], "In": [[5.572, 6.586, 2.496], [1.941, 3.082, 9.636], [2.56, 7.0, 4.062], [6.256, 9.648, 7.714], [0.234, 5.225, 2.855], [5.095, 4.205, 5.066], [10.313, 2.127, 7.832], [7.549, 7.021, 5.211], [2.815, 9.793, 2.204], [7.391, 1.45, 6.236], [3.159, 5.352, 0.584], [1.839, 10.544, 8.978], [10.394, 5.682, 9.338], [0.919, 7.702, 0.701], [10.227, 8.836, 3.692], [10.376, 1.138, 4.533], [1.737, 7.41, 7.964], [7.651, 4.463, 7.825], [1.679, 3.353, 5.42], [9.663, 9.447, 9.397], [6.413, 6.725, 9.947], [2.186, 10.124, 5.431], [4.73, 1.071, 0.325], [8.137, 3.934, 4.168], [8.691, 6.637, 0.966], [5.758, 9.544, 3.823], [3.866, 1.688, 7.525]], "O": [[8.482, 1.861, 4.156], [1.503, 6.252, 10.081], [4.166, 9.874, 0.604], [4.652, 4.706, 1.959], [3.217, 1.316, 9.657], [3.643, 2.885, 4.464], [9.342, 0.664, 6.527], [4.496, 6.999, 0.243], [0.675, 3.205, 3.364], [3.04, 10.646, 7.269], [5.769, 8.277, 6.102], [1.183, 5.466, 4.916], [9.502, 5.451, 4.253], [6.95, 3.469, 5.955], [7.335, 8.229, 0.352], [8.033, 2.45, 8.389], [8.33, 5.598, 9.547], [0.204, 9.013, 7.836], [3.562, 4.339, 9.61], [0.128, 9.954, 5.367], [5.144, 1.471, 2.341], [9.13, 10.29, 0.349], [8.402, 2.452, 0.345], [6.96, 3.12, 2.647], [4.267, 3.664, 6.993], [2.548, 8.676, 9.506], [5.422, 8.466, 9.093], [1.552, 8.767, 3.511], [4.179, 6.093, 5.056], [3.633, 6.493, 7.737], [9.963, 4.804, 1.088], [5.822, 0.814, 7.522], [6.984, 7.915, 3.367], [10.192, 7.339, 2.251], [5.854, 2.875, 10.67], [1.532, 1.309, 5.039], [3.786, 10.573, 4.063], [6.646, 0.304, 10.325], [6.889, 5.559, 1.038], [1.742, 2.551, 7.588], [2.703, 8.141, 6.019], [10.644, 3.524, 9.531], [4.208, 8.129, 3.026], [8.319, 9.388, 7.824], [0.339, 5.965, 7.432], [7.074, 10.562, 2.28], [0.093, 1.829, 1.002], [6.574, 5.417, 4.166], [10.194, 10.723, 2.849], [1.079, 9.817, 0.769], [8.621, 5.797, 6.58], [2.552, 1.161, 2.229], [1.964, 3.625, 0.832], [10.817, 0.568, 9.208], [8.962, 8.521, 5.333], [10.012, 7.59, 10.318], [1.934, 6.324, 2.093], [10.353, 3.511, 6.17], [6.288, 0.608, 4.642], [5.94, 5.463, 8.355]]}}, "structure_relaxed_by_dft": {"cubic_cell_side_angstrom": 10.804, "positions_angstrom": {"Al": [[6.12, 3.893, 1.307], [4.26, 7.319, 6.314], [3.79, 1.437, 3.48], [9.693, 9.58, 6.579], [6.9, 1.339, 3.072], [9.876, 3.166, 0.345], [7.391, 9.957, 0.676], [1.42, 2.438, 1.98], [10.292, 5.327, 5.938], [4.265, 4.929, 8.158], [4.132, 8.511, 10.25], [10.504, 0.119, 1.139], [7.261, 1.954, 9.962]], "In": [[5.572, 6.58, 2.48], [1.922, 3.093, 9.63], [2.56, 6.989, 4.049], [6.232, 9.647, 7.705], [0.241, 5.213, 2.845], [5.093, 4.2, 5.028], [10.29, 2.121, 7.826], [7.548, 7.012, 5.184], [2.82, 9.768, 2.208], [7.387, 1.447, 6.236], [3.162, 5.337, 0.586], [1.836, 10.515, 9.065], [10.362, 5.672, 9.314], [0.926, 7.686, 0.689], [10.204, 8.83, 3.674], [10.379, 1.166, 4.522], [1.724, 7.406, 7.934], [7.635, 4.448, 7.792], [1.701, 3.365, 5.435], [9.626, 9.42, 9.379], [6.403, 6.692, 9.904], [2.188, 10.122, 5.461], [4.711, 1.08, 0.341], [8.138, 3.926, 4.151], [8.667, 6.638, 0.982], [5.754, 9.515, 3.841], [3.84, 1.685, 7.525]], "O": [[8.473, 1.851, 4.141], [1.494, 6.204, 10.069], [4.152, 9.853, 0.595], [4.645, 4.691, 1.97], [3.198, 1.328, 9.668], [3.628, 2.904, 4.421], [9.34, 0.668, 6.519], [4.502, 6.977, 0.249], [0.653, 3.179, 3.369], [3.015, 10.618, 7.318], [5.756, 8.282, 6.07], [1.191, 5.452, 4.908], [9.488, 5.461, 4.241], [6.943, 3.465, 5.933], [7.306, 8.207, 0.333], [8.011, 2.432, 8.365], [8.297, 5.569, 9.516], [0.19, 8.983, 7.818], [3.571, 4.317, 9.589], [0.14, 9.944, 5.351], [5.132, 1.466, 2.349], [9.1, 10.25, 0.361], [8.39, 2.387, 0.345], [6.956, 3.109, 2.636], [4.233, 3.654, 6.949], [2.533, 8.622, 9.512], [5.401, 8.43, 9.053], [1.541, 8.738, 3.472], [4.184, 6.09, 5.045], [3.609, 6.479, 7.719], [9.92, 4.781, 1.101], [5.792, 0.833, 7.505], [7.001, 7.907, 3.334], [10.181, 7.325, 2.241], [5.847, 2.868, 10.65], [1.566, 1.322, 5.044], [3.78, 10.55, 4.078], [6.615, 0.286, 10.284], [6.878, 5.544, 1.027], [1.728, 2.569, 7.581], [2.7, 8.133, 5.998], [10.606, 3.519, 9.518], [4.21, 8.118, 3.018], [8.29, 9.389, 7.802], [0.341, 5.948, 7.409], [7.05, 10.54, 2.275], [0.104, 1.83, 0.983], [6.574, 5.412, 4.143], [10.203, 10.72, 2.834], [1.08, 9.811, 0.723], [8.608, 5.799, 6.569], [2.546, 1.146, 2.221], [1.975, 3.62, 0.853], [10.781, 0.564, 9.203], [8.944, 8.517, 5.319], [9.984, 7.567, 10.298], [1.943, 6.308, 2.089], [10.317, 3.503, 6.15], [6.284, 0.602, 4.649], [5.918, 5.452, 8.295]]}}, "run_times": ["melt and quench on the learned potential PET-MAD-S 1.6 (with VASP's single points, to correct its pressure), 6 runs (100 atoms): 2,156 to 4,961 s each on 16 vCPUs (AMD EPYC, Intel Xeon).", "r²SCAN+rVV10 relaxation in VASP, 6 runs (100 atoms): 481 to 3,356 s each on 16 vCPUs (AMD EPYC).", "r²SCAN response to a field in VASP, 4 runs (100 atoms): 1,282 to 1,929 s each on 16 vCPUs (AMD EPYC).", "r²SCAN+rVV10 force constants in VASP, 4 runs (100 atoms): 610 to 1,053 s each on 16 vCPUs (AMD EPYC).", "r²SCAN+rVV10 elastic constants in VASP, 6 runs (100 atoms): 1,177 to 1,981 s each on 16 vCPUs (AMD EPYC, Intel Xeon).", "HSE06 levels in VASP, 4 runs (100 atoms): 142 to 328 s each on 16 vCPUs (AMD EPYC, Intel Xeon).", "r²SCAN optical spectrum in VASP, 4 runs (100 atoms): 1,002 to 1,606 s each on 16 vCPUs (AMD EPYC, Intel Xeon)."]}